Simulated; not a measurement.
{"formula": "W2Zn9Ga3", "space_group": "P-3m1", "property": "orbital make-up of the electronic states", "method": {"name": "r²SCAN, with Löwdin's projections of the states", "program": "our DFT code", "known_error": "In our tests on 61 crystals, our DFT code and VASP agreed within 0.05 eV on a centre and 1 point on a share nine times in ten, but another choice of orbitals often changes a share by 10 to 60% of itself, and typically moves a centre by 0.1 eV, or by 0.3 for an early metal's d and 0.7 for a metal's p."}, "notes": ["Our DFT code projects the states on free atoms' orbitals, made orthogonal by Löwdin's method, and our own script averages over energy, so counts and shares are approximate.", "A shell's centre is the mean energy of the middle 80% of its filled states, over all its element's atoms, and its marks are the means around their 10% and 90% points. Its count includes its share of the bonds, so a formally empty shell has one too.", "In our tests against measurement (in arXiv:1505.05245 and arXiv:2007.11150), r²SCAN put the d states of Zn and Cd 1.6 to 3.2 eV too high.", "Energies are from the Fermi level, and states are counted down to −17 eV. A shell may have gaps between its marks, so its centre is a mean and needn't be a level. Weight in a distant band can pull a mark far out, and the centre too.", "Densities of states are of both spins, and are converged to about 5%, except beside narrow peaks and in dips. Those at the Fermi level are averaged over about 0.1 eV, so beside a steep edge they take in its tail.", "These states are calculated without spin–orbit coupling, which would split W 5d."], "caution": "Some of these results are doubtful; see the notes after them.", "values": {"filled_shells": {"W 5d": {"electrons_per_atom": 5.9, "centre_eV": -2.55, "lower_mark_eV": -6.2, "upper_mark_eV": -1.4}, "Zn 3d": {"electrons_per_atom": 10.0, "centre_eV": -7.83, "lower_mark_eV": -8.4, "upper_mark_eV": -7.3}, "Ga 4s": {"electrons_per_atom": 1.2, "centre_eV": -7.18, "lower_mark_eV": -10.8, "upper_mark_eV": -3.0}, "Ga 4p": {"electrons_per_atom": 2.5, "centre_eV": -4.47, "lower_mark_eV": -9.1, "upper_mark_eV": -1.4}}, "states_at_the_fermi_level_per_eV_per_atom": 0.23, "mean_states_per_eV_per_atom_in_ranges_from_the_fermi_level": {"−1.5 to 0 eV": 0.14, "−0.3 to 0 eV": 0.2, "0 to 0.3 eV": 0.26, "0 to 1.5 eV": 0.36}, "shares_at_the_fermi_level_percent": {"W 5d": 29, "Ga 4p": 27, "Ga 4s": 2, "Zn 3d": 2, "the rest": 40}, "states_at_the_fermi_level_per_eV_per_atom_of_its_element": {"W 5d": 0.47, "Zn 3d": 0.007, "Ga 4s": 0.023, "Ga 4p": 0.29}}, "structure": {"cell": {"a": 5.42, "c": 8.684}, "sites": [["W", "2d", "1/3", "2/3", 0.26], ["Zn", "3e", 0.5, 0, 0], ["Zn", "6i", 0.1595, 0.8405, 0.7589], ["Ga", "3f", 0.5, 0, 0.5]], "relaxed_in": "r²SCAN", "starting_structure": "a guess, made by putting other elements into another crystal's structure, and relaxing or resizing it with learned potentials"}, "ground_state": {"method": "r²SCAN", "program": "our DFT code", "energy_above_hull_meV_per_atom": 0, "magnetic_order": "none"}, "notes_on_the_results": {"notes": ["Within 1.5 eV of the Fermi level the density of states, per eV and atom and averaged over about 0.1 eV, is highest (0.54) at +1.40 eV. Within 1.5 eV of the Fermi level it is lowest (0.11) at −0.90 eV.", "The rest of the states lies in shells that aren't named, such as most elements' outer s, or in no orbital, as between the atoms. At the Fermi level it is so large that the named shells are a poor description. Most metals' empty p shells aren't projected on, so their neighbours' counts and shares take in part of that weight."]}, "run_times": {"this_property": ["Our DFT code, r²SCAN single point with density of states (14 atoms, 256 k-points, 1,568-point k-mesh for the density of states): 22 s on 16 vCPUs (AMD EPYC)."]}}